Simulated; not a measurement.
{"stack_from_the_bottom_up": "Cu(111) | Al3Ta(112)", "subject": "The electrical resistance and the adhesion of a clean, sharp join of two conductors, as at the floor of a via in a chip's wiring.", "series": ["Sharp joins with Cu(111) (what changes is the other conductor, and with it the match of the lattices)", "Sharp joins with Al3Ta(112) (what changes is the other conductor, and with it the match of the lattices)"], "method": {"structure": "Plane-wave PAW r²SCAN in our DFT code, at 0 K, with a smooth cutoff centred on 450 eV and no spin–orbit coupling. The slab has 135 atoms and 83 Å², with vacuum beyond it and a dipole correction. Its crystals share one plane lattice, at which each bulk was relaxed along the normal. Each lead's outer planes keep that bulk's spacing, and the upper ones move as one block. The rest was relaxed with 10 k-points in the plane and 0.2 eV of Gaussian smearing, without spin.", "search": "The learned potentials PET-MAD-XS and PET-MAD proposed forms, in 360 relaxations and short anneals. Those varied each crystal's translation and twin, and the number of each lead's atoms at its face (by whole formula units), which come from or go to its bulk. 2 of 2 independent searches ended within 0.01 J/m² of PET-MAD's lowest. r²SCAN relaxed 6 forms, and the lowest that kept both leads' crystals whole is given. The faces, their terminations and orientation, and the repeat were chosen, and not searched. The interfaces were kept sharp, so mixing and reaction weren't tried.", "resistance": "Landauer transmission at zero bias between two semi-infinite perfect crystals, from plane-wave PAW DFT in our DFT code, in r²SCAN, PBEsol, LAK (the meta-GGA of Lebeda, Aschebrock and Kümmel) and PBEsol+SOC (with spin–orbit coupling), all on one structure. The junction's potential comes from a slab of 270 atoms, with about 15 Å or more of each crystal, k-points that span 57 Å or more, Fermi–Dirac occupations at 300 K and no search for lower electronic states. Each crystal's potential comes from a bulk run of its own. The plane waves fade out smoothly around 450 eV in r²SCAN, 360 eV in PBEsol, 570 eV in LAK and 360 eV in PBEsol+SOC. The conductance per area, G, is averaged over the electrons' energies at 300 K, with the atoms at rest, and is summed over 72 inequivalent k-points in r²SCAN, on a fixed mesh of 14×10. With G₁ and G₂ the perfect crystals' ballistic conductances, the specific resistance is 1/G − (1/G₁ + 1/G₂)/2, a formula that takes the arriving electrons' directions to be randomised. 1 fΩ m² is 10⁻¹⁵ Ω m².", "adhesion": "The work of adhesion parts two materials. A bare lead is left with a perfect, pure face, for which any atoms come from or go to its bulk. Each half keeps the stack's plane lattice, and was shaken and relaxed by r²SCAN, with no search for reconstructions. The energies are single points with 22 k-points and 0.15 eV of smearing, extrapolated to none, each with a search for lower electronic states, which tries other magnetic orders in r²SCAN only. PBEsol and RPBE use r²SCAN's structures, scaled evenly to their own mean volume of the two leads."}, "checks_and_errors": {"resistance": "This method missed its lab check. On sharp joins of 27 pairs of elemental metals, the main method differed from the resistances measured in cold, mostly sputtered multilayers by a factor of 1.8 on average, with 16 too high, and several off by over threefold. A magnet counted by a quarter of the sum of its two spins' resistances. Without the 4 pairs that mix most in those samples the mean factor was 1.6. Where two pairs' measurements differ by over 75%, it ordered them rightly 83% of the time. Through a layer of h-BN it was many orders of magnitude under the one measurement, whose transferred sheet may not have been in clean contact. We found no usable measurement for a conducting liner, a residue or a compound's join. As a second code, SIESTA with TBtrans repeated 88 of our smaller junctions in PBEsol, on the same structures and by the same formula. Of those, 53 had a liner or residue, and 81 were drawn at random. It gave no result on 2 more. It hadn't finished 2 more. Our DFT code's whole resistance differed from SIESTA's by a median 1.9%, and by at most 17%.", "adhesion": "Works of adhesion missed our lab check, on 12 similar pairs, nearly all with Cu. Clean cells at 0 K differed from the measurements, most of which were made hot, by 99% of their size on average (10 too high).", "our_tests_of_these_stacks": "In 12 stacks, longer leads with refined k-points moved the resistance by under 4%, but by 9% through graphene. In eight, denser k-points moved the work by under 1%. Relaxing 4 Å more of each lead moved the work by up to 3%, and the resistance by up to 4% in six joins and by 5, 9 and 21% through three crystalline films. In 12 joins drawn at random, a search of twice the effort from another seed found a form over 0.01 J/m² lower once, by 0.02 J/m². Another orientation can change both values far more. ", "limits": "A real join is often rough, mixed or contaminated. A small repeat has no widely spaced misfit dislocations, and fixes the crystals' orientation and strain."}, "layers_in_r²SCAN": {"lower Cu": {"crystal": "fcc", "surface_cells": 15, "principal_strains_in_the_plane_percent": [1.8, -2.3], "strain_along_the_normal_percent": 0.2}, "upper Al3Ta": {"crystal": "D022", "surface_cells": 3, "principal_strains_in_the_plane_percent": [2.4, -1.7], "strain_along_the_normal_percent": -0.3, "least_angle_between_its_closest_rows_and_those_of_the_crystal_below_deg": 11}, "atoms_added_to_the_lower_and_the_upper_lead's_perfect_face": [0, 0]}, "resistance": {"by_method": {"r²SCAN": {"specific_resistance_fOhm_m2": 6.24, "conductance_per_fOhm_m2": 0.09557, "perfect_crystal's_ballistic_conductance_per_fOhm_m2": {"lower Cu": 1.12, "upper Al3Ta": 0.133}, "percent_of_channels_reflected": {"lower Cu": 91.5, "upper Al3Ta": 27.9}, "percent_that_must_reflect_for_want_of_a_channel_at_the_same_wavevector_of_this_cell": {"lower Cu": 88.0, "upper Al3Ta": 0.0}, "change_in_the_resistance_on_every_other_k_point_percent": 1.0}, "PBEsol": {"specific_resistance_fOhm_m2": 5.88, "conductance_per_fOhm_m2": 0.1023, "perfect_crystal's_ballistic_conductance_per_fOhm_m2": {"lower Cu": 1.12, "upper Al3Ta": 0.145}, "percent_of_channels_reflected": {"lower Cu": 90.8, "upper Al3Ta": 29.5}, "percent_that_must_reflect_for_want_of_a_channel_at_the_same_wavevector_of_this_cell": {"lower Cu": 87.0, "upper Al3Ta": 0.0}, "change_in_the_resistance_on_every_other_k_point_percent": 0.1}, "LAK": {"specific_resistance_fOhm_m2": 6.04, "conductance_per_fOhm_m2": 0.1001, "perfect_crystal's_ballistic_conductance_per_fOhm_m2": {"lower Cu": 1.12, "upper Al3Ta": 0.143}, "percent_of_channels_reflected": {"lower Cu": 91.0, "upper Al3Ta": 29.9}, "percent_that_must_reflect_for_want_of_a_channel_at_the_same_wavevector_of_this_cell": {"lower Cu": 87.0, "upper Al3Ta": 1.0}, "change_in_the_resistance_on_every_other_k_point_percent": 1.3}, "PBEsol+SOC": {"specific_resistance_fOhm_m2": 7.74, "conductance_per_fOhm_m2": 0.08076, "perfect_crystal's_ballistic_conductance_per_fOhm_m2": {"lower Cu": 1.12, "upper Al3Ta": 0.119}, "percent_of_channels_reflected": {"lower Cu": 92.8, "upper Al3Ta": 32.2}, "percent_that_must_reflect_for_want_of_a_channel_at_the_same_wavevector_of_this_cell": {"lower Cu": 89.0, "upper Al3Ta": 0.0}, "change_in_the_resistance_on_every_other_k_point_percent": 1.5}}, "range_across_methods_as_percent_of_their_mean": 28.6, "what_it_adds_to_a_via_of_10_by_10_nm_in_r²SCAN_ohm": 62.4, "specific_resistance_if_the_join_scattered_every_electron_at_random_from_r²SCAN's_leads_fOhm_m2": 4.22}, "adhesion": {"lower Cu | upper Al3Ta": {"work_of_adhesion_J_m2": {"r²SCAN": 2.91, "PBEsol": 3.08, "RPBE": 2.29}, "work_functions_of_the_parted_faces_in_r²SCAN_eV": {"lower half": 4.86, "upper half": 4.39}}}, "bonds_and_charges_in_r²SCAN": {"lower Cu | upper Al3Ta": {"spacing_of_the_two_first_layers_A": 2.19, "their_ranges_of_heights_A": [0.36, 0.27], "pairs_of_the_two_materials": {"Cu-Al": {"shortest_A": 2.37, "within_3.04_A": {"per_nm2": 33.9, "mean_A": 2.65}}, "Cu-Ta": {"shortest_A": 2.5, "within_3.32_A": {"per_nm2": 10.9, "mean_A": 2.79}}}, "atoms_at_the_interface": {"lower Cu": {"Cu": {"atoms": 15}}, "upper Al3Ta": {"Ta": {"atoms": 3}, "Al": {"atoms": 9}}}}, "the leads' deeper relaxed planes": {"lower Cu": {"Cu": {"atoms": 30}}, "upper Al3Ta": {"Ta": {"atoms": 6}, "Al": {"atoms": 18}}}}, "notes": ["In r²SCAN, PBEsol, LAK and PBEsol+SOC: a crystal has few channels. ", "The first transmission failed in PBEsol+SOC, and was run again with other settings. In r²SCAN, PBEsol and LAK the slab has about 15 Å of each crystal, k-points that span 57 Å and Fermi–Dirac occupations at 300 K. In PBEsol+SOC the slab has about 15 Å of each crystal, k-points that span 38 Å and Fermi–Dirac occupations at 300 K."], "structure": {"about": "The relaxed slab. Its first 30 atoms and its next 24 are perfect crystal, which the lower and the upper lead continue.", "cell_A": [[7.4957, 0.0, 0.0], [-4.1512, 11.0142, 0.0], [0.0, 0.0, 33.0]], "atoms_A": [["Cu", 2.578, 3.042, 8.568], ["Cu", 1.248, 5.245, 8.568], ["Cu", -0.082, 7.448, 8.568], ["Cu", -1.412, 9.65, 8.568], ["Cu", 1.41, 0.839, 8.568], ["Cu", 0.08, 3.042, 8.568], ["Cu", -1.25, 5.245, 8.568], ["Cu", -2.58, 7.448, 8.568], ["Cu", 3.585, 9.65, 8.568], ["Cu", 6.407, 0.839, 8.568], ["Cu", 5.077, 3.042, 8.568], ["Cu", 3.747, 5.245, 8.568], ["Cu", 2.417, 7.448, 8.568], ["Cu", 1.087, 9.65, 8.568], ["Cu", 3.908, 0.839, 8.568], ["Cu", 1.349, 3.802, 6.5], ["Cu", 0.019, 6.005, 6.5], ["Cu", -1.311, 8.208, 6.5], ["Cu", -2.641, 10.411, 6.5], ["Cu", 0.18, 1.6, 6.5], ["Cu", -1.15, 3.802, 6.5], ["Cu", 5.016, 6.005, 6.5], ["Cu", 3.686, 8.208, 6.5], ["Cu", 2.356, 10.411, 6.5], ["Cu", 5.177, 1.6, 6.5], ["Cu", 3.847, 3.802, 6.5], ["Cu", 2.517, 6.005, 6.5], ["Cu", 1.187, 8.208, 6.5], ["Cu", -0.142, 10.411, 6.5], ["Cu", 2.679, 1.6, 6.5], ["Ta", -1.629, 6.753, 23.846], ["Ta", 1.984, 10.424, 23.846], ["Ta", 2.253, 3.081, 23.846], ["Al", 3.925, 8.588, 23.846], ["Al", 4.194, 1.246, 23.846], ["Al", 0.312, 4.917, 23.846], ["Al", 1.421, 0.327, 23.844], ["Al", 5.035, 3.999, 23.844], ["Al", 1.152, 7.67, 23.844], ["Al", -0.798, 9.507, 23.847], ["Al", -0.529, 2.164, 23.847], ["Al", 3.084, 5.835, 23.847], ["Ta", 2.876, 7.534, 26.127], ["Ta", 3.145, 0.191, 26.127], ["Ta", -0.737, 3.863, 26.127], ["Al", 0.935, 9.37, 26.127], ["Al", 1.204, 2.027, 26.127], ["Al", 4.817, 5.698, 26.127], ["Al", 5.927, 1.109, 26.125], ["Al", 2.045, 4.78, 26.125], ["Al", -1.838, 8.452, 26.125], ["Al", -3.788, 10.288, 26.128], ["Al", 3.977, 2.945, 26.128], ["Al", 0.094, 6.617, 26.128], ["Cu", 6.226, 0.613, 14.811], ["Cu", 5.106, 2.814, 14.785], ["Cu", 3.717, 5.214, 14.833], ["Cu", 2.144, 7.353, 14.826], ["Cu", 0.706, 9.464, 14.751], ["Cu", 3.791, 0.736, 14.503], ["Cu", 2.659, 3.015, 14.846], ["Cu", 1.148, 5.125, 14.843], ["Cu", -0.423, 7.276, 14.866], ["Cu", -1.709, 9.672, 14.804], ["Cu", 1.338, 0.842, 14.798], ["Cu", 0.056, 2.891, 14.82], ["Cu", -1.357, 5.032, 14.724], ["Cu", 4.661, 7.451, 14.756], ["Cu", 3.301, 9.562, 14.834], ["Cu", 5.049, 1.519, 12.612], ["Cu", 3.759, 3.736, 12.731], ["Cu", 2.4, 5.91, 12.731], ["Cu", 1.007, 8.09, 12.702], ["Cu", -0.343, 10.3, 12.6], ["Cu", 2.501, 1.558, 12.641], ["Cu", 1.245, 3.71, 12.741], ["Cu", -0.095, 5.908, 12.731], ["Cu", -1.472, 8.136, 12.73], ["Cu", -2.847, 10.344, 12.708], ["Cu", 0.011, 1.493, 12.731], ["Cu", -1.248, 3.687, 12.673], ["Cu", 4.912, 5.936, 12.696], ["Cu", 3.502, 8.136, 12.705], ["Cu", 2.149, 10.305, 12.683], ["Cu", 3.801, 2.29, 10.613], ["Cu", 2.495, 4.476, 10.643], ["Cu", 1.162, 6.671, 10.637], ["Cu", -0.184, 8.862, 10.608], ["Cu", 2.612, 0.084, 10.61], ["Cu", 1.286, 2.286, 10.627], ["Cu", -0.003, 4.482, 10.643], ["Cu", -1.333, 6.683, 10.637], ["Cu", -2.685, 8.885, 10.643], ["Cu", 0.121, 0.074, 10.627], ["Cu", 6.311, 2.273, 10.604], ["Cu", 4.988, 4.481, 10.633], ["Cu", 3.657, 6.682, 10.64], ["Cu", 2.312, 8.876, 10.628], ["Cu", 5.122, 0.069, 10.6], ["Ta", -0.226, 4.36, 17.065], ["Ta", 3.427, 7.996, 17.08], ["Ta", 3.665, 0.663, 16.997], ["Al", -2.119, 6.207, 16.811], ["Al", 1.63, 9.989, 16.921], ["Al", 1.64, 2.447, 16.907], ["Al", -1.198, 8.91, 17.005], ["Al", 6.451, 1.715, 16.968], ["Al", 2.528, 5.28, 17.002], ["Al", 0.746, 7.127, 17.006], ["Al", -3.174, 10.712, 16.959], ["Al", 4.468, 3.49, 16.992], ["Ta", 4.327, 5.171, 19.241], ["Ta", 0.475, 8.84, 19.255], ["Ta", 0.703, 1.478, 19.267], ["Al", 2.385, 6.986, 19.299], ["Al", -1.49, 10.657, 19.261], ["Al", -1.25, 3.32, 19.282], ["Al", 3.239, 9.75, 19.28], ["Al", 3.48, 2.399, 19.246], ["Al", -0.385, 6.084, 19.261], ["Al", -2.321, 7.914, 19.267], ["Al", 5.43, 0.576, 19.257], ["Al", 1.534, 4.227, 19.274], ["Ta", 1.345, 5.95, 21.56], ["Ta", -2.529, 9.626, 21.554], ["Ta", 5.223, 2.28, 21.551], ["Al", -0.592, 7.789, 21.553], ["Al", 7.169, 0.444, 21.56], ["Al", 3.286, 4.117, 21.548], ["Al", 0.247, 10.545, 21.552], ["Al", 0.509, 3.2, 21.56], ["Al", 4.132, 6.875, 21.557], ["Al", 2.186, 8.707, 21.564], ["Al", 2.452, 1.363, 21.553], ["Al", -1.43, 5.038, 21.556]]}, "run_times": ["r²SCAN relaxation of a bulk crystal, in our DFT code (1 atoms): 5 s on 8 vCPUs (AMD EPYC).", "r²SCAN relaxation of a bulk crystal, in our DFT code (4 atoms): 18 s on 16 vCPUs (AMD EPYC).", "r²SCAN relaxation of the bulk crystals on their common plane lattice, in our DFT code (4 atoms): 52 s on 16 vCPUs (AMD EPYC).", "search for the stack's forms with the learned potentials PET-MAD-XS and PET-MAD, 2 runs (135 atoms): 559 to 744 s each on 16 vCPUs (AMD EPYC).", "r²SCAN relaxation of the stack, in our DFT code, 6 runs (133 to 135 atoms): 204 to 3,554 s each on 16 vCPUs (AMD EPYC, Intel Xeon).", "r²SCAN single point of a strained bulk crystal, in our DFT code (1 atoms): 109 s on 16 vCPUs (Intel Xeon).", "r²SCAN single point, in our DFT code (135 atoms): 1,119 s on 32 vCPUs (AMD EPYC).", "r²SCAN relaxation of one of the parted halves, in our DFT code, 2 runs (60 to 75 atoms): 82 to 162 s each on 16 vCPUs (AMD EPYC, Intel Xeon).", "r²SCAN single point, in our DFT code, 2 runs (60 to 75 atoms): 903 to 1,192 s each on 16 vCPUs (AMD EPYC 9755, Intel Xeon 6975P-C).", "PBEsol relaxation of a bulk crystal, in our DFT code (1 atoms): 5 s on 8 vCPUs (AMD EPYC).", "PBEsol relaxation of a bulk crystal, in our DFT code (4 atoms): 34 s on 16 vCPUs (Intel Xeon).", "PBEsol single point, in our DFT code, 2 runs (60 to 75 atoms): 240 to 581 s each on 16 vCPUs (AMD EPYC, Intel Xeon 6975P-C).", "RPBE relaxation of a bulk crystal, in our DFT code (1 atoms): 5 s on 8 vCPUs (AMD EPYC).", "RPBE relaxation of a bulk crystal, in our DFT code (4 atoms): 23 s on 16 vCPUs (AMD EPYC).", "RPBE single point, in our DFT code, 2 runs (60 to 75 atoms): 352 to 473 s each on 16 vCPUs (Intel Xeon 6975P-C).", "PBEsol single point, in our DFT code (135 atoms): 35 s on one H100.", "RPBE single point, in our DFT code (135 atoms): 42 s on one H100.", "r²SCAN transmission in our DFT code (270 atoms): 173 s on one H100.", "PBEsol transmission in our DFT code (270 atoms): 140 s on one H100.", "LAK transmission in our DFT code (270 atoms): 267 s on one H100.", "transmission in our DFT code, with no result as it ran out of memory: 170 s on one H100.", "PBEsol+SOC transmission in our DFT code, in which at least one calculation stopped for want of memory, 2 runs: 4 to 1,259 s each on 32 vCPUs (AMD EPYC, Intel Xeon).", "PBEsol+SOC transmission in our DFT code (270 atoms): 693 s on one H100."]}